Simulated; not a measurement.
{"formula": "Fe2P", "space_group": "P-62m", "property": "the elastic constants, and the bulk, shear and Young's moduli", "method": {"name": "small strains, starting from the crystal as relaxed in r²SCAN", "program": "our DFT code", "run_in": "r²SCAN", "as_run": ["Our DFT code strained the relaxed crystal, in r²SCAN."], "in_general": "The cell is strained slightly along each independent direction, its atoms are relaxed, and the elastic constants are read from the stresses, in the ground state's own method and magnetic order. The moduli are Hill's means for a dense polycrystal at 0 K. They say how a perfect crystal gives at first, and nothing of when it yields or breaks. Our DFT code, VASP or ABINIT gives the forces and stresses, and our own scripts fit the constants to them. Outside our DFT code they also relax the atoms, and they correct VASP's stress for its cutoff."}, "notes": ["Our DFT code strained the relaxed crystal, in r²SCAN."], "structure": {"cell": {"a": 5.783, "c": 3.403}, "sites": [["Fe", "3f", 0.413, 0, 0], ["Fe", "3g", 0.7429, 0, 0.5], ["P", "1a", 0, 0, 0], ["P", "2d", "1/3", "2/3", 0.5]], "relaxed_in": "r²SCAN", "starting_structure": "a measured one from the Crystallography Open Database"}, "values": {"bulk_modulus_in_GPa": 226, "shear_modulus_in_GPa": 117, "Young's_modulus_in_GPa": 299}, "notes_on_the_results": {"notes": ["Elastic constants in GPa (atoms relaxed under strains of about 2%, x along a and y in the plane of a and b): C₁₁ = 386, C₁₂ = 157, C₁₃ = 153, C₃₃ = 342, C₄₄ = 128.", "A polycrystal, by Hill's mean: bulk modulus 226 GPa, shear modulus 117 GPa, Young's modulus 299 GPa, Poisson's ratio 0.28."]}, "run_times": {"this_calculation": ["Our DFT code, r²SCAN relaxation in a fixed cell for the elastic constants, 3 runs (9 atoms, 2,880 k-points, spin-polarised): from 3.2 min (3 steps) to 12 min (5 steps) on 16 vCPUs, summing to 19 min.", "Our DFT code, r²SCAN relaxation in a fixed cell for the elastic constants, 2 runs (9 atoms, 2,880 k-points, spin-polarised): 22 s (3 steps) and 3.4 min (6 steps) on one H100 GPU.", "Together these used 5.2 vCPU-hours and 3.7 min of an H100."]}}